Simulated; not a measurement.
{"formula": "Ca3Mg9Rh2", "space_group": "Immm", "property": "plasma frequency and Fermi velocity", "method": {"name": "r²SCAN", "program": "The DFT code and BoltzTraP2 26.3.1", "known_error": "In our tests on 28 metals, its plasma frequencies missed the measured ones by 13% in the median and were mostly too high, most of all in the magnets Fe and FeSn, at 1.7 and 2.6 times the measured."}, "notes": ["BoltzTraP2 interpolated the bands from 14450 irreducible k-points. The sums over the Fermi surface are at 300 K, without spin–orbit coupling. The plasma frequency is Drude's, unscreened. All electrons are taken to have one mean free path λ, which isn't calculated. Correlations that make electrons heavier are left out."], "values": {"plasma_frequency_eV": 4.02, "rms_fermi_velocity_1e5_m_per_s": 5.17, "resistivity_times_mean_free_path_1e-16_ohm_m2": 17.4, "lowest_plasma_frequency_eV": 3.75, "highest_plasma_frequency_eV": 4.47, "resistivity_times_mean_free_path_along_best_axis_1e-16_ohm_m2": 14.3, "resistivity_times_mean_free_path_along_worst_axis_1e-16_ohm_m2": 19.8}, "structure": {"cell": {"a": 4.851, "b": 10.953, "c": 12.441}, "sites": [["Ca", "2a", 0, 0, 0], ["Ca", "4i", 0, 0, 0.3092], ["Mg", "2d", 0.5, 0, 0.5], ["Mg", "8l", 0, 0.2845, 0.1217], ["Mg", "8l", 0, 0.3554, 0.369], ["Rh", "4h", 0, 0.1594, 0.5]], "relaxed_in": "r²SCAN", "starting_structure": "a calculated one from the Alexandria database"}, "ground_state": {"method": "r²SCAN", "program": "dft", "energy_above_hull_meV_per_atom": 114, "magnetic_order": "none"}, "notes_on_the_results": {"notes": ["The plasma frequency is 4.47 eV along a, 3.81 along c and 3.75 along b, with a root mean square of 4.02. On their own k-mesh, these sums have 0.55 states per eV and atom at the Fermi level.", "The resistivity times λ is 14.3 × 10⁻¹⁶ Ω m² along a, 19.4 along b and 19.8 along c, with a harmonic mean of 17.4."]}, "run_times": {"this_property": ["r²SCAN single point with band energies, 27 runs (14 atoms, 144 k-points): from 14 s (bands at 54 k-points) to 2.1 min (bands at 1,445 k-points) on 16 vCPUs, summing to 31 min.", "BoltzTraP2, band interpolation and Boltzmann transport, 5 runs (14 atoms): from 2 s (8 bands, 54 irreducible k-points) to 26 s (9 bands, 2,106 irreducible k-points) on 4 vCPUs (AMD EPYC), summing to 42 s.", "BoltzTraP2, band interpolation and Boltzmann transport, 2 runs (14 atoms, 9 bands): 3.2 min (6,422 irreducible k-points) and 14 min (14,450 irreducible k-points) on 32 vCPUs.", "Together these used 17 vCPU-hours."]}}